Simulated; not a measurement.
{"formula": "Sc5Sb4Te", "space_group": "I4/m", "property": "surface energy and work function", "of": {"face": "(1 0 0)", "termination": "half a plane of ScTe, with ScSb at 0.94 Å beneath it as cut"}, "method": {"name": "r²SCAN+rVV10 on a slab", "program": "our DFT code", "known_error": "In our r²SCAN tests, work functions were 0.2 eV too low on average and up to 0.7 (37 faces of 16 crystals), and five elements' mean surface energies within 21% of measurement; compounds' are untested."}, "notes": ["The surface stress is rough: in our test on one face of a metal, it went from 0.8 to 1.9 N/m with the mesh and the thickness.", "The cut leaves half of one plane on each side, and a face that ends in a whole plane can have very different values.", "The cut breaks 11.1 Sc–Sb (2.89 to 2.93 Å) and 3.7 Sc–Te (2.99 Å) bonds per nm², for the two new faces together.", "The slab is bare and stoichiometric. A learned potential (PET-OMat) chose its cut and starting positions, from which r²SCAN+rVV10 relaxed it. A reconstruction may have been missed, and no other thickness was tried.", "The values leave out spin–orbit coupling."], "values": {"surface_energy_J_per_m2": 0.91, "work_function_eV": 3.77, "tensile_surface_stress_averaged_over_directions_N_per_m": 0.9, "outer_atoms_move_out_from_slab_middle_A": {"Sc": -0.31, "Te": 0.14}}, "structure": {"cell": {"a": 9.265, "c": 5.855}, "sites": [["Sc", "2a", 0, 0, 0], ["Sc", "8h", 0.194, 0.3985, 0], ["Sb", "8h", 0.1018, 0.7014, 0], ["Te", "2b", 0, 0, 0.5]], "relaxed_in": "r²SCAN+rVV10", "starting_structure": "a guess, made by putting other elements into another crystal's structure, and relaxing or resizing it with learned potentials", "slab": {"atoms": 60, "thickness_A": 13.9, "surface_cell": {"a": 5.85, "b": 18.53, "gamma": 90.0}}}, "ground_state": {"method": "r²SCAN+rVV10", "program": "our DFT code", "energy_above_hull_meV_per_atom": 2, "magnetic_order": "none"}, "notes_on_the_results": {"notes": ["Another cut of this face gives 0.91 J/m².", "The remaining notes are on the crystal's structure and ground state.", "An estimate puts this formula's other structure higher. It rests on a stored DFT result in VASP's r²SCAN, shifted by a fit to the scale of our DFT code's r²SCAN+rVV10. Only the shift depends on a structure that a learned potential relaxed."]}, "run_times": {"this_property": ["The learned potential PET-OMat, first guess at the structure, which DFT may not use (10 atoms): 9 s on 4 vCPUs (AMD EPYC).", "The learned potential PET-OMat, screening and relaxations of candidate slabs, 4 runs (at most 112 atoms): from 26 s (1 face) to 2.3 min (14 faces) on 16 vCPUs, summing to 4.3 min.", "Our DFT code, r²SCAN+rVV10 relaxation in a fixed cell, 5 runs (cell with vacuum): from 26 s (30 atoms, 28 k-points, 4 steps) to 1.8 min (40 atoms, 21 k-points, 4 steps) on 16 vCPUs, summing to 5.3 min.", "Our DFT code, r²SCAN+rVV10 single point, 10 runs: from 16 s (10 atoms, 10×10×10 k-mesh) to 95 s (60 atoms, 30 k-points, cell with vacuum) on 16 vCPUs (AMD EPYC), summing to 8.7 min.", "Together these used 4.9 vCPU-hours.", "These runs were for 5 cuts of its faces together."]}}